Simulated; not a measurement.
{"formula": "Fe4Ru8Ga3Ge", "space_group": "R-3m", "property": "orbital make-up of the electronic states", "method": {"name": "r²SCAN, with Löwdin's projections of the states", "program": "our DFT code", "known_error": "In our tests on 61 crystals, our DFT code and VASP agreed within 0.05 eV on a centre and 1 point on a share nine times in ten, but another choice of orbitals often changes a share by 10 to 60% of itself, and typically moves a centre by 0.1 eV, or by 0.3 for an early metal's d and 0.7 for a metal's p."}, "notes": ["Our DFT code projects the states on free atoms' orbitals, made orthogonal by Löwdin's method, and our own script averages over energy, so counts and shares are approximate.", "A shell's centre is the mean energy of the middle 80% of its filled states, over all its element's atoms, and its marks are the means around their 10% and 90% points. Its count includes its share of the bonds, so a formally empty shell has one too.", "Energies are from the Fermi level, and states are counted down to −12 eV, or −17 for Ga 4s, Ga 4p, Ge 4s and Ge 4p. A shell may have gaps between its marks, so its centre is a mean and needn't be a level. Weight in a distant band can pull a mark far out, and the centre too.", "Densities of states are of both spins, and are converged to about 5%, except beside narrow peaks and in dips. Those at the Fermi level are averaged over about 0.1 eV, so beside a steep edge they take in its tail.", "The rest of the states lies in shells that aren't named, such as most elements' outer s, or in no orbital, as between the atoms. Most metals' empty p shells aren't projected on, so their neighbours' counts and shares take in part of that weight.", "The remaining notes are on the crystal's structure and ground state.", "r²SCAN can give a metal moments that are too large, or that the real one lacks, and can choose the wrong order."], "structure": {"cell": {"a": 4.204, "c": 41.357}, "sites": [["Fe", "6c", 0, 0, 0.1241], ["Fe", "6c", 0, 0, 0.3749], ["Ru", "6c", 0, 0, 0.0626], ["Ru", "6c", 0, 0, 0.1868], ["Ru", "6c", 0, 0, 0.3125], ["Ru", "6c", 0, 0, 0.4381], ["Ga", "3a", 0, 0, 0], ["Ga", "6c", 0, 0, 0.2499], ["Ge", "3b", 0, 0, 0.5]], "relaxed_in": "r²SCAN", "starting_structure": "a calculated one, made by putting other elements into a structure from the Materials Project or the Crystallography Open Database and relaxing it with the learned potential PET-OMat"}, "values": {"filled_shells": {"Fe 3d": {"electrons_per_atom": 6.4, "centre_eV": -3.7, "lower_mark_eV": -5.3, "upper_mark_eV": -1.6}, "Ru 4d": {"electrons_per_atom": 7.5, "centre_eV": -2.59, "lower_mark_eV": -5.2, "upper_mark_eV": -0.6}, "Ga 4s": {"electrons_per_atom": 1.1, "centre_eV": -7.5, "lower_mark_eV": -8.9, "upper_mark_eV": -2.7}, "Ga 4p": {"electrons_per_atom": 2.3, "centre_eV": -3.88, "lower_mark_eV": -6.2, "upper_mark_eV": -1.4}, "Ge 4s": {"electrons_per_atom": 1.3, "centre_eV": -9.99, "lower_mark_eV": -11.0, "upper_mark_eV": -4.6}, "Ge 4p": {"electrons_per_atom": 2.8, "centre_eV": -4.63, "lower_mark_eV": -6.5, "upper_mark_eV": -1.9}}, "states_at_the_fermi_level_per_eV_per_atom": 0.53, "mean_states_per_eV_per_atom_in_ranges_from_the_fermi_level": {"−1.5 to 0 eV": 0.8, "−0.3 to 0 eV": 0.65, "0 to 0.3 eV": 0.45, "0 to 1.5 eV": 0.8}, "shares_at_the_fermi_level_percent": {"Ru 4d": 75, "Fe 3d": 14, "Ga 4p": 4, "Ge 4p": 1, "Ga 4s": 1, "the rest": 4}, "states_at_the_fermi_level_per_eV_per_atom_of_its_element": {"Fe 3d": 0.3, "Ru 4d": 0.79, "Ga 4s": 0.026, "Ga 4p": 0.11, "Ge 4s": 0.022, "Ge 4p": 0.11}}, "ground_state": {"method": "r²SCAN", "program": "our DFT code", "energy_above_hull_meV_per_atom": 0, "magnetic_order": "antiferromagnetic"}, "notes_on_the_results": {"notes": ["Within 1.5 eV of the Fermi level the density of states, per eV and atom and averaged over about 0.1 eV, is highest (1.52) at +1.20 eV. Within 1.5 eV of the Fermi level it is lowest (0.44) at +0.15 eV."]}, "run_times": {"this_property": ["Our DFT code, r²SCAN single point with density of states (16 atoms, 10×10×10 k-mesh, 18×18×18 k-mesh for the density of states, spin-polarised): 8.8 min on 16 vCPUs (AMD EPYC)."]}}